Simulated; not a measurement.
{"material": "amorphous Y₀.₉Nb₀.₁O₁.₆ on monolayer WSe₂", "family": "amorphous insulators on monolayer channels", "design": {"channel": "WSe2", "host": "Y", "guest": "Nb", "share": 0.1, "nitrogen": 0}, "what": "one periodic stack of amorphous Y₀.₉Nb₀.₁O₁.₆ and monolayer WSe₂, with two interfaces", "formula": "Nb4W12Y40H8O74Se24", "method": "A stack is periodic, with one perfect trigonal prismatic sheet of 12 formula units between the two faces of a film of the insulator. The film was melted and quenched alone by the learned potential PET-MAD, with every mass set to 25 u, and four hydrogens on each face, which extra anions balance (two H₂O in an oxide). Restraints kept it within 21 Å, the anions apart, and each hydrogen on an anion near its face. That potential, with D3's dispersion, laid the sheet on the film and set the stack's height. Then r²SCAN+rVV10 relaxed its atoms for up to about eight steps at Γ, and r²SCAN at one other k-point lined up the sheet and the film's middle by the potentials at their atoms. The insulator's edges are medians over 6 cells of the glass alone, which PET-MAD quenched and r²SCAN relaxed. They are from PBE0 with 1/ε∞ of exact exchange, in one snapshot of PET-MAD's zero-point and 300 K vibrations. The sheet is cut from the 2H crystal, as r²SCAN+rVV10 relaxes that. Its edges are the free sheet's in HSE06, each moved as spin–orbit coupling moves r²SCAN's. The code is our DFT code, but for the crystal, the spin–orbit shifts and the glass's ε∞, which are VASP's.", "check_against_measurements": {"summary": "This method failed its check, against 20 barriers for holes by photoemission on MoS₂ and WS₂ of one or more layers. A change of insulator was 1.31 eV off (root mean square), where 0.5 was allowed and predicting no change gives 1.28. The values were 1.0 eV off, and the worst, one each of TiO₂ and ZnO, 2.5 eV. Three changes of channel on silica were 0.95 eV off, against 0.57. Six conduction edges by internal photoemission were from 0.4 eV too low to 1.4 eV too high. These figures are from before hydrogen was tethered to the anions in the melt. The channel's gap, which the barrier for electrons subtracts, is unchecked, as are the density, the permittivity and the bonds.", "properties": {}}, "caveats": ["The barriers rest on the dipoles of the film's faces, which the potential and the assumed amount of hydrogen set, and the standard errors leave that out. The potential feels no long-range field, and nothing keeps a film unpolarised. So a stack's barriers are for the film's middle, between faces whose own can differ by 2 eV. An insulator that is grown on a sheet may meet it quite differently, and its screening of the sheet's gap isn't included.", "A stack has a gap if r²SCAN gives it over 0.3 eV at its one k-point. The others are averaged in, and the mean is unsound if they are the majority.", "By our own rule, a cell is partly crystallised if its cations' strongest Bragg peak is over half a perfect crystal's. Glassy ones have 0.15 to 0.4 of it, and some lie between.", "The hybrid's gaps of these glasses can miss those of real films by about 2 eV either way. Silica's is 9.9 eV against a measured 8.9 (Afanas'ev and Stesmans, 2000).", "The quick quench leaves defects in some films, such as molecules of water, or silicon with under four anions."], "this_stack": {"electron_barrier_ev": 2.755, "hole_barrier_ev": 1.175, "r2scan_gap_at_one_k_point_ev": 1.817}, "mean_of_all_stacks": {"electron_barrier_ev": 2.531, "hole_barrier_ev": 1.403, "percent_with_a_gap": 100.0}, "partly_crystallised": false, "strongest_bragg_peak_of_the_cations": 0.402, "closest_pair_across_without_hydrogen": {"atoms": "Se–O", "angstrom": 3.21}, "hydrogens_on_no_anion": 0, "oxygens_with_two_or_more_hydrogens": 0, "quench_ps": 14.7, "structure_from_learned_potential": {"lattice_angstrom": [[11.424, 0.0, 0.0], [-5.712, 9.894, 0.0], [0.0, 0.0, 24.845]], "sites_fractional": [["W", 0.1686, 0.6407, 0.0677], ["Se", 0.8366, 0.3073, 0.9993], ["Se", 0.8331, 0.3055, 0.1321], ["W", 0.3367, 0.9748, 0.067], ["Se", 0.0039, 0.6417, 0.9999], ["Se", 0.0007, 0.6396, 0.1342], ["W", 0.1695, 0.1415, 0.0674], ["Se", 0.8362, 0.8068, 0.0003], ["Se", 0.8368, 0.8083, 0.134], ["W", 0.3355, 0.4725, 0.068], ["Se", 0.003, 0.1404, 0.0], ["Se", 0.0017, 0.1405, 0.1341], ["W", 0.5024, 0.808, 0.0677], ["Se", 0.1702, 0.475, 0.0008], ["Se", 0.1691, 0.4736, 0.1343], ["W", 0.5001, 0.305, 0.0661], ["Se", 0.1694, 0.974, 0.0013], ["Se", 0.1695, 0.9742, 0.1341], ["W", 0.6708, 0.6408, 0.0676], ["Se", 0.3344, 0.3073, 0.9998], ["Se", 0.3364, 0.3065, 0.1346], ["W", 0.8358, 0.974, 0.0668], ["Se", 0.5038, 0.6406, 0.0028], ["Se", 0.5029, 0.6404, 0.1345], ["W", 0.6671, 0.14, 0.0658], ["Se", 0.3356, 0.8063, 0.0005], ["Se", 0.3358, 0.8087, 0.1338], ["W", 0.8365, 0.4742, 0.066], ["Se", 0.5008, 0.1395, 0.9987], ["Se", 0.5023, 0.1407, 0.1337], ["W", 0.0023, 0.8069, 0.0674], ["Se", 0.6687, 0.4741, 0.9997], ["Se", 0.6678, 0.4696, 0.1319], ["W", 0.0026, 0.3068, 0.0669], ["Se", 0.6679, 0.9724, 0.9997], ["Se", 0.6692, 0.9758, 0.1334], ["Y", 0.1974, 0.4771, 0.2729], ["Y", 0.0585, 0.8992, 0.4394], ["O", 0.406, 0.4673, 0.7515], ["O", 0.3578, 0.9056, 0.8703], ["O", 0.8144, 0.3567, 0.7276], ["Nb", 0.1226, 0.2103, 0.4811], ["O", 0.1398, 0.4951, 0.3544], ["O", 0.102, 0.2457, 0.4003], ["Y", 0.7397, 0.5492, 0.5284], ["Y", 0.164, 0.1397, 0.3379], ["Y", 0.8205, 0.4677, 0.2765], ["O", 0.6062, 0.3073, 0.2912], ["Y", 0.0984, 0.6407, 0.5024], ["Y", 0.3246, 0.0022, 0.5311], ["O", 0.6744, 0.8153, 0.2483], ["O", 0.2648, 0.26, 0.8145], ["Y", 0.6206, 0.1844, 0.7407], ["O", 0.1888, 0.9621, 0.3619], ["O", 0.4335, 0.5022, 0.6154], ["Y", 0.9541, 0.2808, 0.7236], ["O", 0.7643, 0.0936, 0.6986], ["O", 0.1189, 0.9801, 0.8716], ["Y", 0.6489, 0.6833, 0.6366], ["Y", 0.4474, 0.2801, 0.4477], ["O", 0.6076, 0.8334, 0.5906], ["O", 0.5645, 0.961, 0.7769], ["O", 0.5127, 0.1279, 0.437], ["O", 0.3832, 0.8249, 0.3689], ["O", 0.9887, 0.9585, 0.7733], ["O", 0.4174, 0.6344, 0.4449], ["Nb", 0.3937, 0.2878, 0.7588], ["O", 0.0377, 0.74, 0.7804], ["Y", 0.0282, 0.3489, 0.5819], ["O", 0.9124, 0.1436, 0.7915], ["Nb", 0.9693, 0.8142, 0.729], ["O", 0.5684, 0.3404, 0.7736], ["Y", 0.6884, 0.0556, 0.6166], ["O", 0.9804, 0.419, 0.2461], ["O", 0.2755, 0.8407, 0.7318], ["O", 0.3214, 0.8038, 0.5066], ["O", 0.5539, 0.3058, 0.5316], ["O", 0.8431, 0.7367, 0.4538], ["Y", 0.2855, 0.4551, 0.6809], ["O", 0.0265, 0.4598, 0.6559], ["O", 0.9619, 0.6631, 0.6797], ["O", 0.1427, 0.4561, 0.7556], ["O", 0.2506, 0.8585, 0.6067], ["O", 0.5455, 0.0328, 0.5441], ["Y", 0.3804, 0.7774, 0.5942], ["O", 0.5792, 0.7784, 0.7054], ["Y", 0.7677, 0.9438, 0.7563], ["O", 0.2909, 0.1098, 0.5967], ["O", 0.8269, 0.3872, 0.3553], ["O", 0.0853, 0.9365, 0.6726], ["Nb", 0.4439, 0.8152, 0.7258], ["O", 0.9464, 0.6683, 0.315], ["Y", 0.806, 0.7677, 0.3043], ["O", 0.1055, 0.8435, 0.5173], ["Y", 0.9652, 0.3583, 0.4109], ["O", 0.6809, 0.5761, 0.3497], ["O", 0.8388, 0.7748, 0.5851], ["Y", 0.0558, 0.1236, 0.8388], ["Y", 0.0943, 0.1094, 0.6217], ["O", 0.2203, 0.5618, 0.5587], ["O", 0.9671, 0.0331, 0.4714], ["O", 0.3592, 0.0963, 0.7595], ["Y", 0.2348, 0.9196, 0.8133], ["O", 0.6784, 0.5027, 0.6176], ["O", 0.8881, 0.4576, 0.4677], ["Y", 0.5149, 0.8056, 0.3082], ["O", 0.2215, 0.3024, 0.2794], ["Y", 0.7842, 0.8874, 0.5307], ["O", 0.7919, 0.764, 0.7132], ["Y", 0.1774, 0.7702, 0.3439], ["O", 0.4832, 0.9418, 0.6646], ["O", 0.6724, 0.8831, 0.4581], ["O", 0.313, 0.663, 0.6755], ["O", 0.0721, 0.7056, 0.4201], ["O", 0.8911, 0.069, 0.586], ["O", 0.3816, 0.3156, 0.3678], ["O", 0.4108, 0.5689, 0.3131], ["O", 0.2841, 0.7178, 0.2656], ["O", 0.0454, 0.3296, 0.4896], ["O", 0.5542, 0.2091, 0.663], ["O", 0.1703, 0.2605, 0.5555], ["Y", 0.8024, 0.0058, 0.3899], ["O", 0.409, 0.6198, 0.8842], ["Y", 0.4883, 0.8334, 0.8551], ["Y", 0.843, 0.5653, 0.4014], ["O", 0.9407, 0.5792, 0.5668], ["O", 0.1179, 0.329, 0.8766], ["Y", 0.6287, 0.6647, 0.4286], ["O", 0.804, 0.2742, 0.5833], ["O", 0.9491, 0.9732, 0.3421], ["O", 0.7062, 0.5793, 0.2455], ["O", 0.6424, 0.4695, 0.4462], ["O", 0.0918, 0.2711, 0.6603], ["O", 0.7082, 0.8727, 0.8434], ["Y", 0.3294, 0.0154, 0.6717], ["O", 0.6692, 0.7991, 0.3582], ["Y", 0.2838, 0.4783, 0.8184], ["Y", 0.2995, 0.4634, 0.3892], ["Y", 0.8251, 0.4417, 0.6459], ["O", 0.328, 0.2586, 0.6857], ["O", 0.3673, 0.6996, 0.7897], ["Y", 0.0269, 0.7776, 0.6017], ["Y", 0.5075, 0.4316, 0.3], ["O", 0.7769, 0.1742, 0.4258], ["O", 0.6058, 0.6349, 0.522], ["Y", 0.4771, 0.3175, 0.6131], ["Y", 0.4723, 0.8627, 0.447], ["Y", 0.6864, 0.221, 0.5025], ["O", 0.3159, 0.3697, 0.4681], ["Y", 0.1155, 0.6222, 0.7203], ["O", 0.658, 0.0242, 0.3315], ["O", 0.2308, 0.1081, 0.473], ["Y", 0.6333, 0.1848, 0.3586], ["Y", 0.3819, 0.5262, 0.5283], ["H", 0.6945, 0.6003, 0.2092], ["H", 0.2775, 0.7479, 0.23], ["H", 0.7045, 0.8731, 0.2173], ["H", 0.9464, 0.3515, 0.2181], ["H", 0.0502, 0.3475, 0.8903], ["H", 0.1503, 0.9829, 0.9079], ["H", 0.4159, 0.5874, 0.9191], ["H", 0.7247, 0.803, 0.8565]]}, "structure_after_r2scan": {"lattice_angstrom": [[11.424, 0.0, 0.0], [-5.712, 9.894, 0.0], [0.0, 0.0, 24.845]], "sites_fractional": [["W", 0.2161, 0.624, 0.0626], ["Se", 0.8835, 0.2905, 0.9944], ["Se", 0.8806, 0.2879, 0.1279], ["W", 0.3833, 0.9575, 0.0623], ["Se", 0.0505, 0.6245, 0.9947], ["Se", 0.0489, 0.624, 0.1296], ["W", 0.2157, 0.1236, 0.0627], ["Se", 0.8822, 0.7893, 0.9952], ["Se", 0.8838, 0.7918, 0.13], ["W", 0.3817, 0.4561, 0.0633], ["Se", 0.0495, 0.1237, 0.9949], ["Se", 0.0485, 0.1232, 0.1297], ["W", 0.5493, 0.7905, 0.0627], ["Se", 0.2164, 0.4573, 0.9956], ["Se", 0.2147, 0.4569, 0.1304], ["W", 0.5488, 0.2895, 0.0623], ["Se", 0.2168, 0.9569, 0.9956], ["Se", 0.2162, 0.9568, 0.1298], ["W", 0.7172, 0.6232, 0.0634], ["Se", 0.382, 0.2905, 0.9954], ["Se", 0.3827, 0.2895, 0.1303], ["W", 0.8825, 0.9568, 0.062], ["Se", 0.5506, 0.6227, 0.997], ["Se", 0.5488, 0.624, 0.13], ["W", 0.7144, 0.123, 0.061], ["Se", 0.3829, 0.7907, 0.9952], ["Se", 0.3832, 0.7912, 0.1297], ["W", 0.8836, 0.4573, 0.0618], ["Se", 0.5475, 0.1234, 0.9941], ["Se", 0.5499, 0.1234, 0.1295], ["W", 0.0493, 0.7903, 0.0623], ["Se", 0.7159, 0.4571, 0.9953], ["Se", 0.7171, 0.4546, 0.1296], ["W", 0.0495, 0.29, 0.0622], ["Se", 0.715, 0.9556, 0.9944], ["Se", 0.7162, 0.9585, 0.1287], ["Y", 0.1805, 0.4813, 0.2752], ["Y", 0.0443, 0.903, 0.4409], ["O", 0.3925, 0.4719, 0.7534], ["O", 0.3421, 0.9081, 0.8735], ["O", 0.7993, 0.3596, 0.729], ["Nb", 0.1102, 0.216, 0.4819], ["O", 0.1272, 0.502, 0.3562], ["O", 0.0881, 0.2505, 0.4015], ["Y", 0.7257, 0.5526, 0.5298], ["Y", 0.1487, 0.1439, 0.3396], ["Y", 0.8066, 0.4742, 0.2787], ["O", 0.5941, 0.3119, 0.2931], ["Y", 0.0855, 0.6451, 0.5045], ["Y", 0.3113, 0.0076, 0.5327], ["O", 0.6725, 0.8307, 0.2479], ["O", 0.2532, 0.2659, 0.8167], ["Y", 0.6062, 0.1863, 0.7416], ["O", 0.1724, 0.9642, 0.363], ["O", 0.419, 0.5061, 0.6172], ["Y", 0.939, 0.2839, 0.7248], ["O", 0.7491, 0.0967, 0.6999], ["O", 0.1112, 0.9881, 0.8739], ["Y", 0.6342, 0.6872, 0.6375], ["Y", 0.434, 0.2844, 0.4483], ["O", 0.5943, 0.8393, 0.5922], ["O", 0.5496, 0.964, 0.7786], ["O", 0.5024, 0.1348, 0.437], ["O", 0.3723, 0.8307, 0.3701], ["O", 0.9747, 0.9607, 0.7753], ["O", 0.4031, 0.639, 0.4467], ["Nb", 0.3809, 0.2927, 0.7604], ["O", 0.0234, 0.743, 0.7818], ["Y", 0.0134, 0.3527, 0.5834], ["O", 0.8974, 0.1458, 0.7928], ["Nb", 0.954, 0.8162, 0.7303], ["O", 0.555, 0.344, 0.7748], ["Y", 0.6736, 0.0618, 0.6173], ["O", 0.9666, 0.4305, 0.2437], ["O", 0.2606, 0.846, 0.7326], ["O", 0.307, 0.8085, 0.5082], ["O", 0.5374, 0.3087, 0.532], ["O", 0.8297, 0.7414, 0.4553], ["Y", 0.271, 0.4594, 0.6828], ["O", 0.012, 0.4628, 0.6576], ["O", 0.9479, 0.6671, 0.6811], ["O", 0.1298, 0.4583, 0.7567], ["O", 0.2376, 0.8645, 0.6082], ["O", 0.5313, 0.0375, 0.5449], ["Y", 0.3664, 0.782, 0.5956], ["O", 0.5613, 0.7796, 0.7068], ["Y", 0.7519, 0.9463, 0.7576], ["O", 0.2752, 0.1146, 0.5977], ["O", 0.8145, 0.3921, 0.3564], ["O", 0.0717, 0.9413, 0.6746], ["Nb", 0.4282, 0.8198, 0.7267], ["O", 0.9331, 0.6739, 0.3166], ["Y", 0.7936, 0.7723, 0.3063], ["O", 0.0922, 0.8483, 0.5188], ["Y", 0.9524, 0.3643, 0.4129], ["O", 0.6685, 0.5792, 0.3503], ["O", 0.8264, 0.7817, 0.5872], ["Y", 0.0438, 0.1269, 0.8387], ["Y", 0.0798, 0.1139, 0.6226], ["O", 0.2076, 0.5672, 0.561], ["O", 0.9537, 0.039, 0.4727], ["O", 0.3452, 0.1003, 0.7616], ["Y", 0.2215, 0.9219, 0.8143], ["O", 0.6645, 0.5069, 0.6183], ["O", 0.8671, 0.4579, 0.4699], ["Y", 0.5013, 0.8078, 0.31], ["O", 0.1927, 0.3015, 0.2804], ["Y", 0.7711, 0.8936, 0.5328], ["O", 0.7772, 0.7686, 0.7144], ["Y", 0.1636, 0.7739, 0.3459], ["O", 0.4696, 0.9476, 0.6667], ["O", 0.6588, 0.8872, 0.4598], ["O", 0.2973, 0.6674, 0.6771], ["O", 0.0576, 0.7073, 0.4218], ["O", 0.8778, 0.0775, 0.5865], ["O", 0.3657, 0.3206, 0.3682], ["O", 0.3959, 0.5714, 0.313], ["O", 0.2692, 0.721, 0.2665], ["O", 0.0369, 0.3406, 0.4904], ["O", 0.5397, 0.2134, 0.6639], ["O", 0.157, 0.2654, 0.5563], ["Y", 0.789, 0.009, 0.3917], ["O", 0.4025, 0.6242, 0.8861], ["Y", 0.4721, 0.8358, 0.8552], ["Y", 0.8283, 0.5691, 0.4035], ["O", 0.928, 0.5843, 0.5683], ["O", 0.0965, 0.3317, 0.8758], ["Y", 0.6151, 0.6696, 0.4315], ["O", 0.7893, 0.2801, 0.5842], ["O", 0.9342, 0.9755, 0.3441], ["O", 0.692, 0.5831, 0.2446], ["O", 0.6263, 0.4755, 0.447], ["O", 0.0776, 0.275, 0.6615], ["O", 0.6907, 0.8726, 0.8446], ["Y", 0.3139, 0.0212, 0.6735], ["O", 0.6544, 0.8011, 0.36], ["Y", 0.2699, 0.4822, 0.82], ["Y", 0.2863, 0.4688, 0.3907], ["Y", 0.8111, 0.446, 0.6473], ["O", 0.314, 0.2618, 0.6874], ["O", 0.346, 0.7034, 0.7915], ["Y", 0.0137, 0.783, 0.6031], ["Y", 0.4972, 0.4376, 0.3021], ["O", 0.7649, 0.1784, 0.4261], ["O", 0.5917, 0.6388, 0.5246], ["Y", 0.4628, 0.3223, 0.6143], ["Y", 0.459, 0.8675, 0.4493], ["Y", 0.6738, 0.2272, 0.5031], ["O", 0.3032, 0.3742, 0.4689], ["Y", 0.1012, 0.626, 0.7222], ["O", 0.6488, 0.028, 0.3307], ["O", 0.2166, 0.1132, 0.473], ["Y", 0.6224, 0.1876, 0.3593], ["Y", 0.3665, 0.5281, 0.5301], ["H", 0.6814, 0.6124, 0.2096], ["H", 0.2597, 0.7525, 0.2317], ["H", 0.7202, 0.9258, 0.2395], ["H", 0.9281, 0.3472, 0.2235], ["H", 0.0196, 0.3444, 0.8795], ["H", 0.1623, 0.0038, 0.9066], ["H", 0.4447, 0.5958, 0.9125], ["H", 0.7087, 0.8038, 0.8575]]}, "definitions": "The barrier for holes is the channel's valence edge less the insulator's, and that for electrons is the insulator's conduction edge less the channel's. By our own rule, the glass's valence edge passes over one filled level for every 20 anions, which in oxides usually puts it 0.2 to 0.7 eV under the highest, and with nitrogen can put it further. Its conduction edge passes over up to as many empty levels that are spread over fewer than ten atoms.", "run_times": ["r²SCAN and HSE06 on the channel in our DFT code, 2 runs (3 to 12 atoms): 24 to 45 s each on 16 vCPUs (AMD EPYC, Intel Xeon).", "melt, quench and vibrations of the glass with PET-MAD, 6 runs (99 atoms): 1,892 to 1,961 s each on 4 vCPUs (AMD EPYC).", "r²SCAN relaxation of the glass in our DFT code, 6 runs (99 atoms): 139 to 394 s each on 16 vCPUs (AMD EPYC).", "levels of the glass in our DFT code, once with HSE06 and twice with dielectric-dependent PBE0, 6 runs (99 atoms): 186 to 513 s each on 16 vCPUs (AMD EPYC).", "melt and quench of the film with PET-MAD, 16 runs (126 atoms): 1,921 to 4,593 s each on 4 vCPUs (AMD EPYC).", "relaxation of the sheet on the film with PET-MAD and D3, 16 runs (162 atoms): 393 to 769 s each on 4 vCPUs (AMD EPYC, Intel Xeon).", "r²SCAN+rVV10 relaxation of the stack in our DFT code, 15 runs (162 atoms): 89 to 144 s each on 16 vCPUs (AMD EPYC, Intel Xeon).", "r²SCAN+rVV10 relaxation of the stack in our DFT code, with no result as it stopped with an error, 2 runs: 157 to 203 s each on 16 vCPUs (AMD EPYC)."]}